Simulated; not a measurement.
{"formula": "CaTaAsO6", "space_group": "P-31c", "property": "electronic permittivity and Born charges", "method": {"name": "HSE06 perturbation theory, with the ions held, on the structure from r²SCAN", "program": "dft", "known_error": "In our tests of HSE06 on 19 crystals without moments, the electronic permittivity was typically 2% from the measured one, and at worst 35% too low."}, "notes": ["The indices and the reflectance, at normal incidence, hold well below the gap and above the vibrations, and the polarisability is by Clausius and Mossotti's relation. A single permittivity is a mean over directions, and the single index and the reflectance follow from the mean electronic permittivity. The principal indices are listed lowest first, and the birefringence is their spread.", "Tensors have x along a and y in the plane of a and b, and a Born tensor is that of the atom at its site's listed position, with a row for each direction of the field.", "The structure's stability wasn't tested in HSE06.", "The values leave out spin–orbit coupling.", "The remaining notes are on the crystal's structure and ground state.", "In a wide-gap oxide of Ti, V, Nb, Ta, Mo or W, the gap in r²SCAN is typically 0 to 15% below the measured edge of absorption, by our tests."], "values": {"electronic_permittivity": 3.57, "refractive_index": 1.89, "principal_refractive_indices": [1.706, 1.974, 1.974], "birefringence": 0.269, "reflectance_below_the_gap": 0.095, "electronic_polarisability_Å3_per_formula_unit": 12.3, "electronic_permittivity_tensor": [[3.9, 0, 0], [0, 3.9, 0], [0, 0, 2.91]], "born_charges_e": [{"site": "Ca", "mean": 2.64, "tensor": [[2.44, 0.1, 0], [-0.1, 2.44, 0], [0, 0, 3.06]]}, {"site": "Ta", "mean": 5.71, "tensor": [[6.73, 0, 0], [0, 6.73, 0], [0, 0, 3.68]]}, {"site": "As", "mean": 4.48, "tensor": [[5.4, 0, 0], [0, 5.4, 0], [0, 0, 2.63]]}, {"site": "O", "mean": -2.14, "tensor": [[-3.05, -0.61, 0.45], [-0.47, -1.8, -0.27], [0.43, -0.34, -1.56]]}]}, "structure": {"cell": {"a": 5.094, "c": 9.964}, "sites": [["Ca", "2b", 0, 0, 0], ["Ta", "2c", "1/3", "2/3", 0.25], ["As", "2d", "2/3", "1/3", 0.25], ["O", "12i", 0.0217, 0.3859, 0.6452]], "relaxed_in": "r²SCAN", "starting_structure": "a calculated one from the Alexandria database"}, "ground_state": {"method": "r²SCAN", "program": "dft", "energy_above_hull_meV_per_atom": 76, "magnetic_order": "none"}, "run_times": {"this_property": ["HSE06 single point (18 atoms, 12 k-points): 10 s on 16 vCPUs (Intel Xeon).", "HSE06 DFPT permittivity and Born charges with their ground state (18 atoms, 12 k-points, further k-points of its own for the field's response): 33 s on 16 vCPUs (Intel Xeon).", "Together these used 11 vCPU-minutes."]}}